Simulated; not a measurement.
{"formula": "Mn3Fe(PO4)6", "space_group": "R3", "property": "orbital make-up of the electronic states", "method": {"name": "r²SCAN+U (U = 1.7 eV on Mn and 2.5 eV on Fe), with Löwdin's projections of the states", "program": "our DFT code", "known_error": "In our tests on eleven compounds of Cr to Ni, VASP's U, which acts on other orbitals than our DFT code's, gave the d states 1 to 9 points more of the valence edge, in one made the lowest empty state another band's, and moved the d states' centre up by up to 0.4 eV and the anion's p down by up to 0.6 in the five where those were compared, while another choice of orbitals often changes a share by 10 to 60% of itself."}, "notes": ["Our DFT code projects the states on free atoms' orbitals, made orthogonal by Löwdin's method, and our own script averages over energy, so counts and shares are approximate.", "A shell's centre is the mean energy of the middle 80% of its filled states, over all its element's atoms, and its marks are the means around their 10% and 90% points. Its count includes its share of the bonds, so a formally empty shell has one too.", "What a shell has below the lowest energy that is counted, as in the 2s bands of N, O and F, is left out, so its count can be short.", "Energies are from the Fermi level, and states are counted down to −12 eV. A shell may have gaps between its marks, so its centre is a mean and needn't be a level. Weight in a distant band can pull a mark far out, and the centre too.", "The U lowers the filled states of the shell that it acts on and raises the empty ones, so these figures depend on its size.", "Densities of states are of both spins, and are converged to about 5%, except beside narrow peaks and in dips. Those at the Fermi level are averaged over about 0.1 eV, so beside a steep edge they take in its tail.", "The rest of the states lies in shells that aren't named, such as most elements' outer s, or in no orbital, as between the atoms. Most metals' empty p shells aren't projected on, so their neighbours' counts and shares take in part of that weight.", "The remaining notes are on the crystal's structure and ground state.", "r²SCAN+U can choose the wrong magnetic order, or give one to a crystal that really has none."], "caution": "The crystal's structure or ground state is in some doubt; see the notes after the results.", "values": {"filled_shells": {"Mn 3d": {"electrons_per_atom": 4.7, "centre_eV": -4.28, "lower_mark_eV": -6.7, "upper_mark_eV": -1.3}, "Fe 3d": {"electrons_per_atom": 5.6, "centre_eV": -5.86, "lower_mark_eV": -7.8, "upper_mark_eV": -2.1}, "P 3p": {"electrons_per_atom": 1.0, "centre_eV": -5.06, "lower_mark_eV": -6.7, "upper_mark_eV": -2.1}, "O 2p": {"electrons_per_atom": 4.9, "centre_eV": -2.92, "lower_mark_eV": -6.8, "upper_mark_eV": -0.5}}, "states_at_the_fermi_level_per_eV_per_atom": 0.37, "mean_states_per_eV_per_atom_in_ranges_from_the_fermi_level": {"−1.5 to 0 eV": 0.77, "−0.3 to 0 eV": 0.74, "0 to 0.3 eV": 0.094, "0 to 1.5 eV": 0.058}, "shares_at_the_fermi_level_percent": {"O 2p": 95, "Mn 3d": 3, "the rest": 1}, "states_at_the_fermi_level_per_eV_per_atom_of_its_element": {"Mn 3d": 0.14, "Fe 3d": 0.047, "P 3p": 0.005, "O 2p": 0.5}}, "structure": {"cell": {"a": 8.092, "c": 21.516}, "sites": [["Mn", "3a", 0, 0, 0], ["Mn", "3a", 0, 0, 0.2114], ["Mn", "3a", 0, 0, 0.4919], ["Fe", "3a", 0, 0, 0.7055], ["P", "9b", 0.0016, 0.7171, 0.6018], ["P", "9b", 0.0029, 0.2842, 0.1015], ["O", "9b", -0.0018, 0.1915, 0.1641], ["O", "9b", 0.0081, 0.8114, 0.54], ["O", "9b", 0.0297, 0.1969, 0.4393], ["O", "9b", 0.0881, 0.2166, 0.0501], ["O", "9b", 0.0941, 0.226, 0.7555], ["O", "9b", 0.1658, 0.6973, 0.9311], ["O", "9b", 0.2012, 0.7562, 0.3203], ["O", "9b", 0.2031, 0.7588, 0.6165]], "relaxed_in": "r²SCAN+U (U = 1.7 eV on Mn and 2.5 eV on Fe)", "starting_structure": "a calculated one from the Alexandria database"}, "ground_state": {"method": "r²SCAN+U", "program": "our DFT code", "energy_above_hull_meV_per_atom": 103, "magnetic_order": "ferromagnetic", "kind_of_order_is_decided_in_this_method": false}, "notes_on_the_results": {"notes": ["Within 1.5 eV of the Fermi level the density of states, per eV and atom and averaged over about 0.1 eV, is highest (0.96) at −0.30 eV. Within 1.5 eV of the Fermi level it is lowest (0.000) at +1.35 eV.", "The remaining notes are on the crystal's structure and ground state.", "The magnetic order is undecided, since the lowest states are too close to rank with confidence.", "The Mn ions lie on a symmetry axis and, by a rough count from the net moment, may have their d level partly filled. Uniform strains that split it led to no clearly lower state, but no run started from a Jahn–Teller distortion that alternates from ion to ion. So r²SCAN+U could have missed a gap that needs such a distortion, or an order of the orbitals or charges.", "The electrons with a U may settle in several states, and this is the lowest that a search found in this cell.", "The ground state's Fermi level lies less than 0.1 eV below a gap of about 0.4 eV, with 1 hole between them for every 34 atoms.", "The crystal comes out as a metal with its U, which suits insulators: a U favours moments, and an order of charges or orbitals that would open a gap can be missed."]}, "run_times": {"this_property": ["Our DFT code, r²SCAN+U single point with density of states (34 atoms, 6×6×6 k-mesh, 10×10×10 k-mesh for the density of states, spin-polarised): 11 min on 16 vCPUs (AMD EPYC)."]}}